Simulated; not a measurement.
{"formula": "Mg3ZrNi8", "space_group": "R3m", "property": "orbital make-up of the electronic states", "method": {"name": "r²SCAN, with Löwdin's projections of the states", "program": "our DFT code", "known_error": "In our tests on 61 crystals, our DFT code and VASP agreed within 0.05 eV on a centre and 1 point on a share nine times in ten, but another choice of orbitals often changes a share by 10 to 60% of itself, and typically moves a centre by 0.1 eV, or by 0.3 for an early metal's d and 0.7 for a metal's p."}, "notes": ["Our DFT code projects the states on free atoms' orbitals, made orthogonal by Löwdin's method, and our own script averages over energy, so counts and shares are approximate.", "A shell's centre is the mean energy of the middle 80% of its filled states, over all its element's atoms, and its marks are the means around their 10% and 90% points. Its count includes its share of the bonds, so a formally empty shell has one too.", "Energies are from the Fermi level, and states are counted down to −12 eV, or −17 for Zr 4d. A shell may have gaps between its marks, so its centre is a mean and needn't be a level. Weight in a distant band can pull a mark far out, and the centre too.", "Densities of states are of both spins, and are converged to about 5%, except beside narrow peaks and in dips. Those at the Fermi level are averaged over about 0.1 eV, so beside a steep edge they take in its tail.", "The rest of the states lies in shells that aren't named, such as most elements' outer s, or in no orbital, as between the atoms. Most metals' empty p shells aren't projected on, so their neighbours' counts and shares take in part of that weight."], "structure": {"cell": {"a": 4.789, "c": 23.519}, "sites": [["Mg", "3a", 0, 0, 0], ["Mg", "3a", 0, 0, 0.1224], ["Mg", "3a", 0, 0, 0.4924], ["Zr", "3a", 0, 0, 0.6191], ["Ni", "3a", 0, 0, 0.3086], ["Ni", "3a", 0, 0, 0.8082], ["Ni", "9b", 0.1654, 0.8346, 0.8918], ["Ni", "9b", 0.1665, 0.8335, 0.3912]], "relaxed_in": "r²SCAN", "starting_structure": "a calculated one from the Alexandria database"}, "values": {"filled_shells": {"Zr 4d": {"electrons_per_atom": 3.4, "centre_eV": -2.65, "lower_mark_eV": -4.7, "upper_mark_eV": -0.5}, "Ni 3d": {"electrons_per_atom": 8.9, "centre_eV": -1.96, "lower_mark_eV": -3.5, "upper_mark_eV": -0.6}}, "states_at_the_fermi_level_per_eV_per_atom": 0.73, "mean_states_per_eV_per_atom_in_ranges_from_the_fermi_level": {"−1.5 to 0 eV": 1.63, "−0.3 to 0 eV": 1.04, "0 to 0.3 eV": 0.65, "0 to 1.5 eV": 0.53}, "shares_at_the_fermi_level_percent": {"Ni 3d": 78, "Zr 4d": 4, "the rest": 17}, "states_at_the_fermi_level_per_eV_per_atom_of_its_element": {"Zr 4d": 0.38, "Ni 3d": 0.86}}, "ground_state": {"method": "r²SCAN", "program": "our DFT code", "energy_above_hull_meV_per_atom": 4, "magnetic_order": "none"}, "notes_on_the_results": {"notes": ["Within 1.5 eV of the Fermi level the density of states, per eV and atom and averaged over about 0.1 eV, is highest (3.17) at −1.00 eV. It stays above half of that from −1.28 to −0.68 eV. Within 1.5 eV of the Fermi level it is lowest (0.37) at the upper end of that range."]}, "run_times": {"this_property": ["Our DFT code, r²SCAN single point with density of states (12 atoms, 9×9×9 k-mesh, 16×16×16 k-mesh for the density of states): 85 s on 16 vCPUs (AMD EPYC)."]}}